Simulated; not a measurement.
{"formula": "Sr5(PO4)3F", "space_group": "P6_3/m", "property": "band gap", "method": {"name": "HSE06, without phonons or spin–orbit coupling, but for the values that name the coupling", "program": "dft"}, "notes": ["HSE06's band edges were sought on its k-mesh, at points where the ground state's bands lie at or near their edges, and where its own levels pointed to a narrower gap. So a place that symmetry doesn't fix is usually taken from those bands, and is only rough.", "Coordinates of k are in the reciprocal axes of the conventional cell."], "values": {"band_gap_eV": 7.13, "gap_type": "indirect, but nearly direct", "valence_top_at": "near k = (0.2, 0.07, 0)", "conduction_bottom_at": "Γ", "least_direct_gap_eV": 7.15, "least_direct_gap_at": "Γ", "band_gap_with_spin_orbit_eV": 7.13}, "structure": {"cell": {"a": 9.725, "c": 7.299}, "sites": [["Sr", "4f", "1/3", "2/3", -0.0003], ["Sr", "6h", 0.0143, 0.2545, 0.25], ["P", "6h", 0.4001, 0.3679, 0.25], ["O", "6h", 0.1494, 0.6688, 0.25], ["O", "6h", 0.5362, 0.1197, 0.25], ["O", "12i", 0.0845, 0.3448, 0.5789], ["F", "2a", 0, 0, 0.25]], "relaxed_in": "r²SCAN", "starting_structure": "a measured one from the Crystallography Open Database"}, "ground_state": {"method": "r²SCAN", "program": "dft", "energy_above_hull_meV_per_atom": 0, "band_gap_eV": 6.06, "magnetic_order": "none"}, "notes_on_the_results": {"notes": ["At their nearest, the two edges' k-points lie 0.18 Å⁻¹ apart.", "Spin–orbit coupling doesn't change the gap in r²SCAN on this structure, and so is taken not to change HSE06's."], "on_the_method": {"known_error": "In our tests on 19 crystals other than halides to which it gave over 6 eV, HSE06 missed the measured gap, mostly an edge of absorption, by 0.65 eV on average, and was usually too narrow."}}, "run_times": {"this_property": ["HSE06 single point with band energies (42 atoms, 12 k-points, bands at 1 k-point): 32 s on 16 vCPUs (AMD EPYC).", "r²SCAN+SOC single point with band energies (42 atoms, 36 k-points, with a search for the band edges over many further k-points): 41 s on 16 vCPUs (AMD EPYC).", "Together these used 19 vCPU-minutes.", "Of these, the runs added for a study of the band edges with spin–orbit coupling (methods run: r²SCAN+SOC) used 11 vCPU-minutes.", "A calculation may also rest on runs that weren't added for it."]}}